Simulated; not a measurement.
{"formula": "TlCaBr3", "space_group": "Cmcm", "property": "relaxed structure and formation energy", "method": {"name": "r²SCAN+rVV10", "program": "our DFT code"}, "notes": ["A learned potential took the relaxation's first steps, and DFT finished it. No distortion of lower symmetry was looked for, except any that an order of spins or orbitals brings, so the crystal may be unstable against one.", "The values with spin–orbit coupling rest on a further run, with no atom moved. All the others leave it out. In our tests on six compounds, our DFT code and VASP differed by 0.01 eV per atom on average in the coupling's effect on the formation energy.", "The hull is built from a list of measured and predicted phases of these elements, in the same method. Most of those were relaxed by a learned potential and then loosely by DFT, which in a few left the potential's cell as it was.", "Without spin–orbit coupling, which lowers free atoms of Tl, Pb, Bi and Po, the cohesive energy is too high.", "A label such as Br1 counts that element's sites, in the structure's order.", "The formation energy is relative to hcp Tl, fcc Ca and solid Br₂.", "Our list of phases has no other structure of this formula, so none was compared.", "The relaxed crystal is itself among the listed phases, one from the Materials Project.", "Without spin–orbit coupling, the gap in r²SCAN+rVV10 of a halide of Tl or Pb is typically about 10% too narrow.", "With spin–orbit coupling a gap in r²SCAN+rVV10 is usually too narrow, so it needn't be nearer the real one than the gap without."], "values": {"formation_energy_eV_per_atom": -1.785, "energy_above_hull_meV_per_atom": 0, "cohesive_energy_eV_per_atom": 3.59, "band_gap_eV": 4.04, "gap_is_direct": false, "least_direct_gap_eV": 4.19, "density_g_per_cm3": 5.07, "volume_Å3_per_atom": 31.73, "magnetic_order": "none", "formation_energy_with_spin_orbit_eV_per_atom": -1.747, "band_gap_with_spin_orbit_eV": 3.79, "least_direct_gap_with_spin_orbit_eV": 3.92, "dimensions_of_bonding": 3, "is_polar": false, "nearest_neighbours_Å": {"Ca–Br": 2.85, "Tl–Br": 3.26}, "neighbours": {"Tl": "8 Br (2 at 3.26, 4 at 3.45 and 2 at 3.56 Å)", "Ca": "6 Br (2 at 2.85 and 4 at 2.89 Å) [CaBr₆ octahedron, angles 86 to 94°]", "Br1": "2 Ca at 2.85 Å (143° apart) and 2 Tl at 3.26 Å", "Br2": "2 Ca at 2.89 Å (94° apart) and 3 Tl (2 at 3.45 and 1 at 3.56 Å)"}, "lowest_mixture_of_other_formulas": [{"formula": "Tl2CaBr4", "space_group": "Pbam", "share_of_atoms": 0.7, "formation_energy_eV_per_atom": -1.534, "structure_is_by_analogy": true}, {"formula": "CaBr2", "space_group": "R-3m", "share_of_atoms": 0.3, "formation_energy_eV_per_atom": -2.298, "structure_is_from": "Alexandria"}], "energy_above_that_mixture_meV_per_atom": -22}, "structure": {"cell": {"a": 4.227, "b": 13.88, "c": 10.816}, "sites": [["Tl", "4c", 0, 0.2557, 0.25], ["Ca", "4a", 0, 0, 0], ["Br", "4c", 0, 0.9342, 0.25], ["Br", "8f", 0, 0.3628, 0.5492]], "relaxed_in": "r²SCAN+rVV10", "before_relaxation": {"source": "a calculated one from the Materials Project", "space_group": "Cmcm", "cell": {"a": 4.26, "b": 14.186, "c": 10.876}, "sites": [["Tl", "4c", 0, 0.2567, 0.25], ["Ca", "4a", 0, 0, 0], ["Br", "4c", 0, 0.9322, 0.25], ["Br", "8f", 0, 0.3651, 0.5508]]}}, "notes_on_the_results": {"notes": ["Through its 8 Br, Tl shares faces with 2 Tl, edges with 4 Tl and 6 Ca, and corners with 4 Ca. Through its 6 Br, Ca shares edges with 6 Tl and 2 Ca, and corners with 4 Tl and 2 Ca (Ca–Br–Ca 143°).", "The CaBr₂ in the mixture lies 7 meV per atom below a measured form, which is in space group Pnnm (COD 4031227).", "No moments survive from a start with parallel spins.", "The band gap is indirect, from Γ to the zone-boundary point k = (0, 1, 0). The least direct gap lies at the zone-boundary point k = (0, 1, 0). Here k is in the reciprocal axes of the conventional cell."], "on_the_method": {"known_error": "On compounds with a large volume per atom in our tests, it missed measured formation enthalpies by 0.06 eV per atom and volumes by 1.7% on average. Its competing phases and elements may have used any of our builds. Put on one zero, their energies agreed within 0.13 meV per atom in nine of ten, but about one magnetic run in fifty ended in another state."}}, "run_times": {"relaxation_and_ground_state": ["The learned potential PET-MAD, first guess at the structure, which DFT may not use (10 atoms): 15 s on 4 vCPUs (AMD EPYC).", "Our DFT code, r²SCAN+rVV10 single point, 2 runs (10 atoms): 13 s (24 k-points) and 14 s (48 k-points, spin-polarised) on 4 vCPUs (Intel Xeon).", "Our DFT code, r²SCAN+rVV10 relaxation, 2 runs (10 atoms): 8 s (144 k-points, 2 steps) and 12 s (48 k-points, 6 steps) on 16 vCPUs (Intel Xeon).", "Our DFT code, r²SCAN+rVV10 single point with band energies (10 atoms, 48 k-points, bands at 52 k-points): 9 s on 16 vCPUs (Intel Xeon).", "Our DFT code, r²SCAN+rVV10 single point with band energies (10 atoms, 48 k-points, bands at 8 k-points): 9 s on 4 vCPUs (Intel Xeon).", "Our DFT code, r²SCAN+rVV10+SOC single point with band energies, 2 runs (10 atoms, 24 k-points): 5 s (bands at 11 k-points) and 7 s (with a search for the band edges over many further k-points) on 16 vCPUs (AMD EPYC).", "Together these used 14 vCPU-minutes."]}}